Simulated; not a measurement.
{"formula": "FeNiGa", "space_group": "P3m1", "property": "magnetic moments under pressure", "method": {"name": "r²SCAN, from cells of slightly less and more volume with the shape and atoms relaxed, at 0 K", "program": "dft", "known_error": "In our tests of r²SCAN on three strongly magnetic metals, the net moment's fall with pressure was within 12% of the measured one in two of them, but three times too small in YFe₂, and in 29 crystals whose d ln m/d ln V was 1 or more, another meta-GGA found no magnetic order in half, and typically differed by a factor of two in the rest."}, "notes": ["The remaining notes are on the crystal's structure and ground state.", "r²SCAN puts the magnetic metals Cr, Fe and Co too low in energy beside many of their compounds, so one that has been made can seem unstable, most of all where that element is among its competing phases.", "r²SCAN can give a metal moments that are too large, or that the real one lacks, and can choose the wrong order."], "caution": "The crystal's structure or ground state is in some doubt; see the notes after the results.", "structure": {"cell": {"a": 4.049, "c": 5.023}, "sites": [["Fe", "1a", 0, 0, 0], ["Fe", "1b", "1/3", "2/3", 0.1626], ["Ni", "1a", 0, 0, 0.4982], ["Ni", "1c", "2/3", "1/3", 0.8181], ["Ga", "1b", "1/3", "2/3", 0.6741], ["Ga", "1c", "2/3", "1/3", 0.3125]], "relaxed_in": "r²SCAN", "starting_structure": "a calculated one from the Alexandria database"}, "values": {"log_moment_slope_with_log_volume": 0.78, "hydrostatic_bulk_modulus_GPa": 171}, "ground_state": {"method": "r²SCAN", "program": "dft", "energy_above_hull_meV_per_atom": 43, "magnetic_order": "ferromagnetic", "kind_of_order_is_decided_in_this_method": false}, "notes_on_the_results": {"notes": ["With 2% less and more volume (steps of 0.02 in ln V), and the shape and atoms relaxed, in the same magnetic order, the pressure changes by +3.57 and −3.25 GPa, which is a bulk modulus of 171 GPa. Each 1% of volume changes a by 0.31% and c by 0.38%.", "The integral of the spin density's size, which is 1.13 μB per atom, changes by −1.60% when squeezed and by +1.53% when stretched, so d ln m/d ln V is 0.78. The net moment changes by −0.043 and +0.040 μB per formula unit.", "The remaining notes are on the crystal's structure and ground state.", "The magnetic order is undecided, since the lowest states are too close to rank with confidence."]}, "run_times": {"this_property": ["r²SCAN relaxation in a fixed cell, 5 runs (6 atoms, 1,152 k-points, spin-polarised): from 10 s (2 steps) to 19 s (4 steps) on 16 vCPUs, summing to 80 s."]}}